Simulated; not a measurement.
{"formula": "TiTaV2Ge2", "space_group": "P4mm", "property": "magnetic ground state among collinear orders", "method": {"name": "r²SCAN", "program": "dft", "known_error": "On metals of V to Ni other than oxides and halides in our tests, it told rightly whether a magnet has a net moment or is an antiferromagnet in 82 of 96, made strong magnets' net moments 14% too large on average, and gave moments to 13 of 22 that have no magnetic order. Its competing phases and elements may have used any of our builds. Put on one zero, their energies agreed within 0.13 meV per atom in nine of ten, but about one magnetic run in fifty ended in another state."}, "notes": ["The moments are spins alone, and a site's is that within a sphere whose radius is about 0.4 of its atom's shortest bond.", "The values with spin–orbit coupling rest on a further run, with no atom moved and the spins started along c. All the others leave it out.", "Plain r²SCAN's moments in the antiferromagnetic metals that we tested were about right where the measured ones are large, but 1 to 2 μB too high where those are about 2 μB or less. Plain r²SCAN also gives moments, small or large, to many metals that have no magnetic order."], "caution": "Some of these results are doubtful; see the notes after them.", "values": {"magnetic_order": "antiferromagnetic", "kind_of_order_is_decided_in_this_method": false, "net_moment_μB_per_formula_unit": 0.0, "site_moments_μB": {"V": [0.47, -0.47]}, "with_spin_orbit": {"sizes_of_spin_moments_μB": {"V": 0.47}}, "without_it_on_the_same_k_points": {"sizes_of_spin_moments_μB": {"V": 0.49}}, "list_of_orders": [{"order": "the ground state's order (spins opposed in all of the V–V pairs at 2.53 Å and all at 7.07 Å)", "energy_meV_per_magnetic_atom": -0.7}, {"order": "no moments", "energy_meV_per_magnetic_atom": 0}, {"order": "spins opposed in all of the V–V pairs at 2.53 Å and none at 7.07 Å (0.4 μB on V)", "energy_meV_per_magnetic_atom": 0.0}]}, "structure": {"cell": {"a": 3.573, "c": 7.073}, "sites": [["Ti", "1a", 0, 0, 0], ["Ta", "1b", 0.5, 0.5, 0.27], ["V", "2c", 0.5, 0, 0.6352], ["Ge", "1a", 0, 0, 0.3746], ["Ge", "1b", 0.5, 0.5, 0.896]], "relaxed_in": "r²SCAN", "starting_structure": "a calculated one from the Open Quantum Materials Database"}, "ground_state": {"method": "r²SCAN", "program": "dft", "energy_above_hull_meV_per_atom": 9}, "notes_on_the_results": {"notes": ["By their coarse meshes of k-points, the list's energies can be several meV off.", "The magnetic order is undecided, since the lowest states are too close to rank with confidence. The values are for one of them. Spins are opposed in all of the V–V pairs at 2.53 Å and in none at 3.57 Å. Only some starts reach its moments, and DFT often gives such a metal moments that the real one lacks, so this one's may not be real.", "This is the lowest state found from ten collinear starts. The list's distances and energies, per V, are from rougher runs with fewer k-points, on the structure relaxed from parallel spins. With the full k-points, and relaxed only where that promised a gain, this state lies 1.0 meV per V below the state without moments. Relaxing this order promised next to no gain, so its structure is the one to which the parallel start relaxed."]}}